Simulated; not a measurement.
{"formula": "AgSO4", "space_group": "P-1", "property": "electric field gradients and quadrupole couplings", "method": {"name": "r²SCAN", "program": "dft", "known_error": "In our tests on 74 crystals, none a known magnet or with a U, 83 quadrupole couplings lay typically 10% from the measured ones, but small ones can be far off, and in four salts with nearly degenerate d orbitals Fe's Mössbauer splittings were mostly 1.6 to 3 times too large."}, "notes": ["The gradients are for atoms at rest. Vzz is the tensor's principal value of largest size. A coupling is the size of eQVzz/h, for the isotope's tabulated quadrupole moment Q (Stone, IAEA, INDC(NDS)-0833, 2021). A site's number counts its element's sites in the structure's order.", "The gradients are those of the magnetic state, whose order, uneven filling of the orbitals or slight distortion can give a site a gradient or an asymmetry that the structure's symmetry forbids. Where it makes a site's atoms differ, the largest is given. An NQR line leaves out the hyperfine field of that order, which would split it.", "The remaining notes are on the crystal's structure and ground state.", "r²SCAN can choose the wrong magnetic order, or give one to a crystal that really has none."], "caution": "Some of these results are doubtful; see the notes after them.", "structure": {"cell": {"a": 4.683, "b": 4.774, "c": 8.202, "alpha": 74.15, "beta": 84.31, "gamma": 68.44}, "sites": [["Ag", "1a", 0, 0, 0], ["Ag", "1f", 0.5, 0, 0.5], ["S", "2i", 0.0832, 0.6058, 0.7408], ["O", "2i", 0.0935, 0.2827, 0.7611], ["O", "2i", 0.2262, 0.6156, 0.8916], ["O", "2i", 0.2376, 0.1692, 0.2704], ["O", "2i", 0.2556, 0.6756, 0.5839]], "relaxed_in": "r²SCAN", "starting_structure": "a calculated one from the Materials Project"}, "values": {"sites": {"Ag1": {"Vzz_1e21_V_per_m2": -2.02, "asymmetry": 0.96}, "Ag2": {"Vzz_1e21_V_per_m2": -4.62, "asymmetry": 0.13}, "S": {"Vzz_1e21_V_per_m2": -0.45, "asymmetry": 0.62, "isotope": "33S", "quadrupole_coupling_size_MHz": 0.75, "highest_NQR_line_MHz": 0.398}, "O1": {"Vzz_1e21_V_per_m2": 13.1, "asymmetry": 0.63, "Vzz_axis": "towards a neighbouring S", "isotope": "17O", "quadrupole_coupling_size_MHz": 8.08, "highest_NQR_line_MHz": 2.27}, "O2": {"Vzz_1e21_V_per_m2": 12.9, "asymmetry": 0.63, "Vzz_axis": "towards a neighbouring S", "isotope": "17O", "quadrupole_coupling_size_MHz": 7.96, "highest_NQR_line_MHz": 2.24}, "O3": {"Vzz_1e21_V_per_m2": 13.0, "asymmetry": 0.66, "Vzz_axis": "towards a neighbouring S", "isotope": "17O", "quadrupole_coupling_size_MHz": 8.03, "highest_NQR_line_MHz": 2.25}, "O4": {"Vzz_1e21_V_per_m2": 13.4, "asymmetry": 0.49, "Vzz_axis": "towards a neighbouring S", "isotope": "17O", "quadrupole_coupling_size_MHz": 8.32, "highest_NQR_line_MHz": 2.39}}}, "ground_state": {"method": "r²SCAN", "program": "dft", "energy_above_hull_meV_per_atom": 0, "magnetic_order": "antiferromagnetic"}, "notes_on_the_results": {"notes": ["By Löwdin's projections, O1's p orbital along the axis of Vzz holds 1.45 electrons, and the two across it 1.76 each on average; O3's p orbital along the axis of Vzz holds 1.45 electrons, and the two across it 1.76 each on average; O4's p orbital along the axis of Vzz holds 1.45 electrons, and the two across it 1.76 each on average. These counts move charge from anions to cations, so they compare only between sites with like neighbours, and to about 0.03 electron. In our tests such counts followed large changes of a gradient, but not always those of about 10%.", "Where the asymmetry is near 1, Vzz's sign and axis say little.", "The remaining notes are on the crystal's structure and ground state.", "Without a U, the gap in r²SCAN of a compound with moments on an open d shell can be several times too narrow."]}, "run_times": {"this_property": ["r²SCAN single point with electric field gradients (24 atoms, 128 k-points, spin-polarised): 30 s on 16 vCPUs (AMD EPYC).", "r²SCAN single point (24 atoms, 128 k-points, spin-polarised): 34 s on 16 vCPUs (AMD EPYC).", "Together these used 17 vCPU-minutes."]}}